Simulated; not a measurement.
{"material": "amorphous SiO₂/largely crystalline HfO₂ with an oxide layer of 50% Ce and 50% Ti", "family": "dipole layers between amorphous silica and largely crystalline hafnia", "design": {"dopant": "Ti", "codopant": "Ce", "share": 50}, "added_cations_1e14_per_cm2": {"Ce": 3.63, "Ti": 3.63}, "method": "Learned potentials made this structure. NEP89 quenched the two films, and PET-MAD relaxed them, and then, with every mass set to 25 u, melted the middle of the stack at 5000 K, held it at 3200 K for 4.5 ps, cooled it to 1400 K in 9 ps and then to 100 K, and relaxed it. r²SCAN at 500 eV (PAW, Γ point, dipole correction) then relaxed it for up to 12 steps, towards 0.12 eV/Å. Atoms tagged 0 stayed where the potentials put them, and those tagged 2 moved as one body. The undoped stacks' and crystalline oxides' values were calculated beforehand in the DFT code, with the same PAW files. A threshold shift is the vacuum step of a blank, which is the same stack with a layer of HfO₂, less this stack's.", "check_against_measurements": "This method missed its check: for six elements, differences between mean shifts were 0.32 V off, where 0.25 was allowed and predicting no change gives 0.44. That supports a large change's direction, and not its size. The other quantities are unchecked. No measured shift was compared for Ce. Measured with Ti alone, in other stacks: about +0.25 V for 1 nm of its oxide (Maeng et al., Applied Physics Letters 96, 082905, 2010).", "limits": "There is no silicon channel, gate metal or fixed charge, and the layer was put at the interface by hand. The potentials have no explicit long-range electrostatics. PET-MAD's energies favour large dipoles more than r²SCAN's do, so it probably exaggerates differences between layers. The slab's free faces can set its gap. The melt's height is fixed by an assumed volume for each oxide, which the added thickness mostly repeats.", "note": "This is one small glass. Its step scatters from glass to glass by 0.6 to 1.2 V, depending on the layer, so only the mean of many is a prediction. A state's shares are as the DFT code divides it among the atoms, and another division would give other shares.", "zero_of_the_shifts": "The blank only adds HfO₂ to HfO₂, which should shift nothing, yet its vacuum step lies 0.26 ± 0.05 V from that of the stack with no layer, for an unknown cause. So the zero of these shifts is unsure by about that much, and those from the blank were mostly more negative than the measured ones.", "threshold_shift_of_all_cells_V": {"mean": -0.348, "standard_error": 0.055, "cells": 124, "mean_from_the_stack_with_no_layer": -0.085}, "r2SCAN": {"vacuum_step_hafnia_less_silica_eV": -1.967, "slab_gap_eV": 0.82, "highest_filled_state_shares": {"O": 0.71, "Si": 0.0, "Hf": 0.0, "Ti": 0.01, "Ce": 0.28}, "lowest_empty_state_shares": {"O": 0.03, "Si": 0.0, "Hf": 0.0, "Ti": 0.0, "Ce": 0.96}, "threshold_shift_V": 0.307, "largest_force_left_eV_per_angstrom": 0.114, "dopants": {"Ce": {"effective_coordination_number": 3.93, "oxygen_bond_angstrom": 2.152, "share_of_its_oxygens_on_Si": 0.07, "share_of_its_oxygens_on_Hf": 0.67}, "Ti": {"effective_coordination_number": 4.0, "oxygen_bond_angstrom": 1.858, "share_of_its_oxygens_on_Si": 0.43, "share_of_its_oxygens_on_Hf": 0.21}}, "Si_O_Si_bridges": 43, "oxygens_on_one_Si": 10, "O_O_bonds": 0}, "structure_from_the_learned_potentials": {"cell_angstrom": [10.5, 10.5, 29.0], "elements": "O O O O O O Si O O O O Si O Si O O O O O O Si Si O O O Si O O Si Si O O Si O O O Si Si O O O Si O Si O Si O O O O O Si Si Si O O Si Si O Si O Si O Si O O O Si O O O Si O Hf Hf O O Hf O Hf Hf O O Hf O O Hf O O O O O Hf Hf Hf O O O O O O Hf O Hf O O O Hf O Hf O Hf Hf Hf O O Hf O O O O O O Hf O O O O O O O O Hf O O O Hf Hf O O Hf Hf O O O Ti O O O Ce O Ti Ti O Ce O Ti Ce O O O O O O O O O Ce", "tags": "011100101001001010101011100101000010110010110100011001110010010011011101122211221122222221111111222122221222111221111121211112221121122121222111111111111111111111111111", "positions_angstrom": [[5.513, 0.102, 5.436], [9.332, 0.823, 9.622], [8.212, 6.527, 11.87], [6.526, 6.201, 9.738], [1.048, 9.253, 6.2], [4.401, 6.578, 8.325], [4.341, 3.428, 9.571], [0.268, 1.223, 5.395], [4.67, 10.314, 11.972], [9.171, 1.807, 7.382], [7.974, 6.078, 5.267], [3.704, 0.9, 11.274], [6.774, 4.021, 6.246], [9.333, 6.546, 8.009], [7.162, 3.729, 11.015], [2.059, 8.61, 8.514], [0.617, 9.798, 10.538], [5.366, 3.629, 8.327], [9.34, 6.466, 9.569], [2.837, 3.448, 8.887], [5.522, 7.404, 9.19], [8.251, 4.642, 6.046], [4.678, 4.637, 10.6], [8.767, 8.826, 10.571], [3.981, 5.078, 17.73], [6.03, 10.327, 8.451], [4.247, 4.987, 6.283], [6.406, 10.47, 10.043], [10.263, 1.562, 8.534], [2.049, 9.32, 9.985], [8.074, 7.434, 7.454], [4.642, 2.486, 6.028], [9.298, 1.867, 5.761], [9.106, 3.44, 5.324], [8.739, 2.982, 13.277], [2.879, 0.58, 5.936], [5.864, 9.476, 11.297], [0.97, 5.82, 11.693], [4.71, 0.629, 7.91], [7.489, 8.835, 5.34], [2.856, 1.301, 12.591], [4.408, 0.924, 6.32], [2.64, 8.326, 11.094], [2.196, 2.756, 12.842], [7.22, 0.104, 7.397], [2.637, 7.851, 12.63], [5.75, 8.758, 8.213], [9.016, 5.047, 7.435], [2.831, 7.26, 6.379], [1.687, 3.006, 11.303], [2.93, 0.17, 10.045], [1.318, 0.357, 6.316], [1.547, 7.996, 7.106], [1.524, 3.67, 9.853], [0.083, 4.874, 12.611], [1.288, 5.239, 10.203], [7.268, 7.373, 6.021], [4.265, 6.544, 6.703], [6.807, 9.074, 12.542], [5.257, 3.793, 6.714], [1.049, 0.831, 7.853], [6.243, 5.09, 10.958], [5.643, 7.14, 6.06], [7.098, 10.354, 5.785], [4.485, 2.105, 10.509], [1.559, 8.58, 13.582], [0.276, 7.023, 7.389], [9.595, 10.208, 10.763], [4.11, 7.688, 13.259], [0.264, 2.976, 9.137], [8.124, 0.929, 5.123], [9.207, 7.307, 10.917], [0.569, 5.411, 17.92], [0.377, 1.896, 23.446], [0.378, 7.15, 23.444], [5.63, 3.049, 23.868], [9.494, 0.152, 14.989], [2.245, 6.308, 16.808], [9.131, 8.3, 23.869], [9.128, 9.735, 22.34], [1.875, 9.189, 18.398], [9.231, 4.592, 20.231], [2.122, 8.298, 23.87], [7.377, 7.152, 23.449], [7.377, 0.646, 21.86], [3.877, 0.646, 21.857], [2.128, 4.484, 22.347], [5.628, 8.3, 23.877], [9.128, 5.858, 23.818], [0.778, 1.934, 17.835], [5.66, 4.409, 20.217], [1.877, 8.232, 16.558], [5.631, 5.766, 16.432], [4.869, 8.233, 18.851], [7.465, 0.689, 19.653], [8.992, 1.889, 19.102], [7.381, 3.372, 22.053], [3.878, 5.897, 21.862], [0.381, 5.889, 21.865], [6.274, 6.994, 14.809], [0.379, 3.363, 22.055], [3.877, 7.148, 23.449], [5.625, 0.608, 23.814], [2.126, 9.733, 22.339], [7.392, 5.267, 17.526], [0.378, 8.613, 22.046], [2.13, 5.856, 23.819], [5.629, 4.489, 22.343], [3.565, 10.172, 15.234], [4.123, 0.771, 19.715], [9.623, 3.55, 15.961], [5.627, 9.737, 22.345], [9.131, 4.487, 22.346], [9.169, 8.725, 18.5], [5.612, 9.773, 20.177], [0.533, 7.99, 19.311], [9.438, 5.56, 16.531], [3.02, 7.436, 18.731], [2.126, 3.045, 23.875], [8.686, 5.584, 14.584], [3.878, 3.371, 22.058], [2.074, 10.39, 20.097], [5.8, 1.74, 19.321], [3.788, 4.296, 19.514], [3.657, 6.261, 15.443], [9.126, 0.606, 23.813], [3.878, 8.62, 22.06], [0.377, 0.639, 21.861], [6.022, 5.684, 12.482], [8.837, 6.882, 19.337], [7.376, 5.898, 21.865], [0.674, 6.107, 15.501], [4.342, 5.455, 13.646], [9.128, 3.048, 23.872], [5.626, 5.858, 23.817], [3.296, 3.837, 13.282], [7.378, 1.902, 23.442], [0.194, 6.03, 19.782], [7.377, 8.62, 22.058], [2.126, 0.603, 23.811], [3.877, 1.898, 23.443], [7.358, 5.501, 19.615], [6.106, 6.978, 19.63], [0.093, 9.889, 17.539], [0.972, 2.742, 13.907], [10.023, 3.885, 14.049], [0.2, 7.239, 11.54], [8.739, 8.332, 13.922], [1.936, 4.715, 20.223], [9.437, 1.35, 16.788], [6.835, 1.256, 12.874], [7.915, 10.196, 13.735], [7.686, 6.779, 13.619], [5.376, 7.794, 17.041], [0.656, 2.018, 19.789], [2.336, 6.212, 12.508], [7.883, 2.186, 11.921], [0.122, 8.576, 15.143], [6.842, 10.252, 15.082], [9.092, 0.49, 12.08], [5.468, 4.503, 15.004], [5.239, 8.16, 10.592], [9.23, 7.596, 16.73], [8.94, 9.773, 20.25], [7.863, 10.228, 17.929], [3.813, 9.982, 18.22], [3.08, 2.465, 19.372], [4.945, 9.023, 14.975]]}, "structure_after_r2SCAN": {"cell_angstrom": [10.5, 10.5, 29.0], "elements": "O O O O O O Si O O O O Si O Si O O O O O O Si Si O O O Si O O Si Si O O Si O O O Si Si O O O Si O Si O Si O O O O O Si Si Si O O Si Si O Si O Si O Si O O O Si O O O Si O Hf Hf O O Hf O Hf Hf O O Hf O O Hf O O O O O Hf Hf Hf O O O O O O Hf O Hf O O O Hf O Hf O Hf Hf Hf O O Hf O O O O O O Hf O O O O O O O O Hf O O O Hf Hf O O Hf Hf O O O Ti O O O Ce O Ti Ti O Ce O Ti Ce O O O O O O O O O Ce", "tags": "011100101001001010101011100101000010110010110100011001110010010011011101122211221122222221111111222122221222111221111121211112221121122121222111111111111111111111111111", "positions_angstrom": [[5.513, 0.102, 5.436], [9.316, 0.841, 9.61], [8.21, 6.613, 11.854], [6.533, 6.231, 9.724], [1.048, 9.253, 6.2], [4.401, 6.578, 8.325], [4.341, 3.449, 9.569], [0.268, 1.223, 5.395], [4.649, 10.339, 11.974], [9.171, 1.807, 7.382], [7.974, 6.078, 5.267], [3.694, 0.938, 11.269], [6.774, 4.021, 6.246], [9.333, 6.546, 8.009], [7.182, 3.792, 10.996], [2.059, 8.61, 8.514], [0.634, 9.859, 10.54], [5.366, 3.629, 8.327], [9.329, 6.481, 9.568], [2.837, 3.448, 8.887], [5.512, 7.418, 9.185], [8.251, 4.642, 6.046], [4.68, 4.668, 10.592], [8.779, 8.878, 10.553], [3.906, 5.303, 17.686], [6.03, 10.327, 8.451], [4.247, 4.987, 6.283], [6.389, 10.48, 10.04], [10.263, 1.562, 8.534], [2.05, 9.361, 9.959], [8.074, 7.434, 7.454], [4.642, 2.486, 6.028], [9.298, 1.867, 5.761], [9.106, 3.44, 5.324], [8.726, 3.042, 13.305], [2.879, 0.58, 5.936], [5.839, 9.498, 11.283], [0.971, 5.868, 11.623], [4.71, 0.629, 7.91], [7.489, 8.835, 5.34], [2.821, 1.341, 12.571], [4.408, 0.924, 6.32], [2.655, 8.344, 11.033], [2.193, 2.811, 12.833], [7.22, 0.104, 7.397], [2.654, 7.879, 12.565], [5.75, 8.758, 8.213], [9.016, 5.047, 7.435], [2.831, 7.26, 6.379], [1.666, 3.071, 11.305], [2.94, 0.205, 10.029], [1.318, 0.357, 6.316], [1.547, 7.996, 7.106], [1.52, 3.691, 9.834], [0.057, 4.94, 12.537], [1.288, 5.271, 10.142], [7.268, 7.373, 6.021], [4.265, 6.544, 6.703], [6.796, 9.121, 12.525], [5.257, 3.793, 6.714], [1.049, 0.831, 7.853], [6.241, 5.134, 10.943], [5.643, 7.14, 6.06], [7.098, 10.354, 5.785], [4.49, 2.14, 10.526], [1.591, 8.63, 13.512], [0.276, 7.023, 7.389], [9.606, 10.255, 10.762], [4.122, 7.734, 13.188], [0.26, 2.976, 9.14], [8.124, 0.929, 5.123], [9.214, 7.359, 10.891], [0.504, 5.628, 17.856], [0.306, 2.171, 23.358], [0.307, 7.426, 23.356], [5.56, 3.324, 23.78], [9.468, 0.319, 14.931], [2.208, 6.48, 16.738], [9.061, 8.575, 23.781], [9.058, 10.011, 22.253], [1.834, 9.414, 18.3], [9.164, 4.849, 20.146], [2.052, 8.573, 23.783], [7.306, 7.427, 23.362], [7.306, 0.922, 21.772], [3.806, 0.921, 21.77], [2.057, 4.76, 22.26], [5.557, 8.575, 23.789], [9.057, 6.133, 23.73], [0.742, 2.139, 17.751], [5.6, 4.687, 20.135], [1.835, 8.407, 16.492], [5.586, 5.969, 16.372], [4.822, 8.493, 18.734], [7.4, 0.919, 19.564], [8.969, 2.112, 19.021], [7.31, 3.648, 21.965], [3.807, 6.173, 21.775], [0.31, 6.164, 21.777], [6.27, 7.121, 14.78], [0.308, 3.638, 21.968], [3.806, 7.424, 23.361], [5.554, 0.884, 23.727], [2.056, 10.008, 22.251], [7.37, 5.51, 17.459], [0.307, 8.888, 21.958], [2.06, 6.131, 23.731], [5.558, 4.764, 22.256], [3.476, 10.403, 15.207], [4.079, 1.039, 19.616], [9.61, 3.717, 15.93], [5.556, 10.012, 22.257], [9.061, 4.762, 22.259], [9.13, 8.958, 18.421], [5.565, 10.046, 20.092], [0.485, 8.236, 19.223], [9.387, 5.75, 16.472], [2.986, 7.684, 18.678], [2.055, 3.32, 23.788], [8.681, 5.734, 14.529], [3.807, 3.646, 21.97], [1.992, 10.674, 19.98], [5.755, 1.996, 19.205], [3.719, 4.566, 19.472], [3.596, 6.375, 15.358], [9.056, 0.881, 23.725], [3.808, 8.895, 21.972], [0.306, 0.914, 21.773], [6.03, 5.74, 12.462], [8.778, 7.15, 19.293], [7.306, 6.174, 21.777], [0.642, 6.275, 15.43], [4.33, 5.517, 13.603], [9.057, 3.323, 23.785], [5.555, 6.133, 23.729], [3.309, 3.874, 13.262], [7.307, 2.178, 23.354], [0.132, 6.28, 19.706], [7.306, 8.895, 21.97], [2.056, 0.879, 23.724], [3.806, 2.174, 23.356], [7.301, 5.766, 19.54], [6.06, 7.252, 19.517], [0.053, 10.136, 17.457], [0.964, 2.844, 13.903], [10.023, 4.0, 14.005], [0.216, 7.296, 11.486], [8.762, 8.467, 13.878], [1.868, 4.998, 20.147], [9.401, 1.525, 16.673], [6.827, 1.34, 12.786], [7.886, 10.285, 13.678], [7.646, 6.914, 13.581], [5.258, 8.018, 16.925], [0.596, 2.232, 19.692], [2.335, 6.244, 12.449], [7.913, 2.28, 11.892], [0.124, 8.72, 15.057], [6.817, 10.373, 15.01], [9.119, 0.556, 12.073], [5.448, 4.639, 15.006], [5.23, 8.173, 10.591], [9.23, 7.793, 16.673], [8.889, 10.027, 20.163], [7.81, 10.454, 17.845], [3.753, 10.238, 18.14], [3.002, 2.729, 19.329], [4.824, 9.242, 14.858]]}, "run_times": ["melt and quench of 2 cells with the learned potential PET-MAD, 64 runs (168 atoms): 2,435 to 5,540 s each on 4 vCPUs (AMD EPYC, Intel Xeon).", "r²SCAN relaxation, 128 runs (168 atoms): 388 to 6,854 s each on 16 vCPUs (AMD EPYC, Intel Xeon).", "HSE06 single point, 3 runs (168 atoms): 588 to 840 s each on 16 vCPUs (AMD EPYC)."]}